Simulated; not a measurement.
{"material": "amorphous Sb₄₀Se₃₄Te₂₆", "nominal_atomic_percent": {"Sb": 40.0, "Se": 34.0, "Te": 26.0}, "how_its_cells_were_made": "A learned potential (a NEP) cooled 6 melts of about 100 atoms (starting temperature 1200 K) at 0.7 to 2.1 K/ps, under 0.3 GPa, and another, PET-MAD, annealed them. VASP, in r²SCAN+rVV10 without spin, then relaxed each glass's atoms and volume at 0 K. The melts were cooled under a load, which was chosen to bring six trial glasses near their measured densities. So fast a quench leaves more disorder than a real glass has, and the composition may really crystallise or unmix.", "remarks": ["Some of these results are doubtful; see the notes after them."], "cell": "Number 5 of 5. One cell's values scatter about the glass's.", "atoms_in_the_cell": {"Sb": 40, "Se": 34, "Te": 26}, "structure": {"method": "A learned potential's quench, last relaxed in r²SCAN+rVV10 by our DFT code.", "cubic_cell_side_angstrom": 14.852, "positions_angstrom": {"Sb": [[11.21, 0.34, 5.0], [11.42, 3.25, 12.68], [14.63, 8.52, 6.02], [8.18, 6.24, 12.15], [10.38, 11.4, 4.84], [12.58, 7.18, 2.01], [1.49, 6.71, 1.21], [13.83, 4.07, 4.09], [6.75, 0.74, 1.38], [9.26, 9.69, 14.48], [13.55, 13.58, 1.9], [4.61, 3.98, 11.33], [7.95, 6.9, 1.08], [7.75, 13.19, 14.23], [14.79, 13.3, 11.02], [2.44, 14.17, 0.56], [0.24, 1.11, 6.55], [14.42, 5.58, 8.44], [3.12, 7.67, 8.35], [4.11, 1.94, 7.95], [6.9, 12.13, 9.78], [4.7, 10.72, 1.22], [3.82, 3.75, 1.13], [14.53, 10.91, 14.31], [14.5, 2.03, 14.33], [4.37, 12.45, 6.83], [10.12, 3.68, 2.48], [5.14, 14.76, 12.11], [12.36, 12.74, 8.05], [0.05, 2.7, 10.55], [4.4, 7.34, 13.62], [1.98, 10.21, 11.36], [8.17, 8.6, 4.29], [3.37, 8.56, 4.46], [11.66, 7.99, 12.24], [13.12, 9.35, 10.01], [3.43, 0.42, 4.31], [7.45, 8.95, 8.02], [10.75, 5.14, 9.21], [8.24, 2.74, 7.37]], "Se": [[2.17, 12.72, 12.19], [7.79, 0.21, 12.12], [2.89, 9.52, 13.82], [12.57, 11.34, 1.1], [4.22, 10.88, 3.85], [0.88, 6.14, 6.23], [10.52, 9.28, 3.17], [7.41, 11.48, 7.31], [2.8, 5.23, 2.98], [5.17, 1.47, 14.25], [2.23, 2.65, 5.82], [2.14, 13.56, 5.99], [9.29, 5.07, 7.03], [4.66, 13.41, 9.3], [4.45, 13.74, 2.1], [11.99, 5.88, 4.28], [12.58, 1.54, 11.06], [8.04, 6.09, 3.54], [5.57, 12.31, 13.18], [5.84, 2.06, 10.14], [2.42, 5.48, 13.91], [14.22, 5.18, 1.34], [11.06, 10.73, 9.06], [12.39, 2.36, 2.61], [13.16, 11.37, 12.08], [0.91, 0.73, 9.05], [2.17, 9.63, 6.67], [13.65, 14.44, 14.26], [9.67, 7.34, 10.17], [12.46, 7.22, 8.05], [9.48, 8.44, 6.5], [10.07, 13.74, 6.95], [1.13, 12.56, 2.11], [1.51, 1.73, 12.51]], "Te": [[1.03, 7.28, 10.32], [10.17, 13.51, 2.92], [7.18, 8.98, 12.72], [5.63, 7.67, 6.27], [6.52, 4.87, 14.62], [5.81, 14.57, 5.65], [4.94, 7.88, 1.54], [13.13, 11.76, 5.49], [6.19, 5.98, 10.19], [7.59, 11.06, 1.59], [9.12, 3.41, 11.07], [1.4, 1.78, 1.75], [8.82, 1.8, 4.7], [4.4, 9.52, 10.09], [8.66, 14.37, 9.73], [10.6, 5.74, 0.3], [14.06, 8.16, 13.97], [9.29, 1.9, 0.44], [2.79, 4.19, 9.17], [13.01, 5.52, 11.79], [5.77, 3.85, 6.68], [12.94, 3.02, 6.77], [9.87, 11.99, 12.94], [0.52, 11.68, 8.81], [5.59, 2.71, 3.19], [0.4, 8.89, 3.33]]}}, "density": {"method": "The volume that VASP's r²SCAN+rVV10 gave after the learned potential's quench.", "known_error": "It was about 4% under the measured density in 32 chalcogenide glasses and films.", "g_per_cm3": 5.51}, "thermal_conductivity": {"method": "Calculated by the harmonic theory of Allen and Feldman, in r²SCAN+rVV10 without spin, by our plane-wave PAW DFT code. That relaxed the cell's atoms again at its volume, to 0.003 eV/Å, and found its force constants by perturbation theory, at 300 eV and Γ. They were interpolated to 4×4×4 wavevectors, with the long-ranged forces of the Born charges. A mode's diffusivity sums its couplings to the others by the heat flux, and we gave that sum's delta function a Gaussian's standard deviation of 0.29 meV, which is four spacings of the lower half of the modes. The modes have Bose–Einstein statistics, and the structure is frozen at every temperature. Anharmonicity, the long free paths of sound waves, any electrons' heat and a film's interfaces are left out.", "known_error": "It usually reads low, and it failed its check on changes. For about 35 chalcogenide glasses and films at room temperature, it gave a median of about 0.75 of the measured value, and 0.6 to 1.15 for eight in ten. Most bulk selenides read about 0.7, as did Ge₂Sb₂Te₅, the best-measured film, while one laboratory's films and two Te-rich glasses mostly read high. It followed the changes among bulk Ge–Ga–Se glasses, but among like tellurides it did worse than assuming none. Other temperatures are unchecked, and many such glasses soften or crystallise below 600 K.", "at_300_k_w_per_m_k": 0.166, "along_x_y_and_z_at_300_k_w_per_m_k": [0.161, 0.167, 0.171], "by_temperature_w_per_m_k": {"100 K": 0.152, "150 K": 0.161, "200 K": 0.164, "250 K": 0.166, "300 K": 0.166, "400 K": 0.167, "500 K": 0.168, "600 K": 0.168}}, "dielectric_response": {"method": "Perturbation theory in r²SCAN+rVV10 by our DFT code, on one shifted k-point, with the ions' part from the harmonic modes at Γ. One soft mode can dominate that part in a cell.", "known_error": "These weren't checked against measurements, and defect levels in a quenched cell's gap can inflate them. In 99 chalcogenide cells the electronic constant was a median 6% above that of a method in VASP, and the static one 9%. In this cell, the program warned that the k-points may be too few for this response.", "electronic_dielectric_constant": 14.1, "static_dielectric_constant": 39.1, "mean_born_charges_e": {"Sb": 3.39, "Se": -2.39, "Te": -2.08}}, "notes_on_the_results": {"remarks": ["1 of the 6 melts showed Bragg peaks at first, and ended amorphous only when cooled again, faster.", "1 of the 6 melts ended with crystallites or stacked layers, and is left out."]}, "run_times": ["r²SCAN+rVV10 relaxation, perturbation theory with a field and Allen–Feldman sums in our DFT code (100 atoms): 2,845 s on 16 vCPUs (AMD EPYC)."]}